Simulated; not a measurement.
{"formula": "Tm5Ir4Ge10", "space_group": "P4/mbm", "property": "Bader charges", "method": {"name": "r²SCAN, with Bader's analysis of the density", "program": "our DFT code", "known_error": "In our tests on ten compounds of lanthanides with 4f in the core, our DFT code's charge on the lanthanide was 0.03 to 0.08 e higher than VASP's, and no other element's differed by more."}, "notes": ["Sites are numbered by element in the order of the structure's list, and are given only where an element's atoms differ by 0.05 e or more.", "A Bader charge is not an oxidation state: in a salt it's usually smaller, and in an alloy it also counts how the atoms share the space.", "Our own script averages the atoms' charges, and gives any maximum of the density on a bond between two like atoms of a non-metal or metalloid to those atoms.", "Electrons between the atoms, as in an electride, count as an atom's unless the density has a maximum there.", "The values leave out spin–orbit coupling.", "The remaining notes are on the crystal's structure and ground state.", "Tm is calculated as trivalent, with its 4f electrons held in the core, so their moment and levels are left out. Its PAW file is pslibrary's, regenerated with an added f projector that was set by agreement with VASP.", "The ground state's values with spin–orbit coupling are our DFT code's without it, plus the changes that VASP finds in r²SCAN, since our DFT code can't add it with our PAW files that hold 4f electrons in the core."], "structure": {"cell": {"a": 12.879, "c": 4.271}, "sites": [["Tm", "2a", 0, 0, 0], ["Tm", "4h", 0.1155, 0.6155, 0.5], ["Tm", "4h", 0.3273, 0.8273, 0.5], ["Ir", "8i", 0.0193, 0.246, 0], ["Ge", "4g", 0.4331, 0.9331, 0], ["Ge", "8i", 0.1647, 0.7997, 0], ["Ge", "8j", 0.0063, 0.1546, 0.5]], "relaxed_in": "r²SCAN", "starting_structure": "a calculated one from the Materials Project"}, "values": {"mean_charges_e": {"Tm": 1.67, "Ir": -1.38, "Ge": -0.28}, "charges_of_unlike_sites_e": {"Tm1": 1.67, "Tm2": 1.71, "Tm3": 1.62, "Ge1": -0.62, "Ge2": -0.29, "Ge3": -0.11}, "mean_basin_volumes_Å3": {"Tm": 15.4, "Ir": 22.5, "Ge": 18.7}}, "ground_state": {"method": "r²SCAN", "program": "our DFT code", "energy_above_hull_meV_per_atom": 0, "magnetic_order_without_4f_moments": "none"}, "run_times": {"this_property": ["Our DFT code, r²SCAN single point with Bader charges (38 atoms, 126 k-points): 76 s on 16 vCPUs (Intel Xeon)."]}}